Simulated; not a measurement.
{"formula": "YFeO3", "space_group": "P6_3cm", "property": "band gap", "method": {"name": "HSE06, without phonons or spin–orbit coupling", "program": "dft", "known_error": "In our tests on 44 magnetic insulators of 3d metals, HSE06 missed the measured gap, mostly an edge of absorption, by 0.7 eV on average, and was usually too wide."}, "notes": ["Whether the gap is direct is judged in the zone of the magnetic cell, which is twice as large as the crystal's primitive cell and folds its bands.", "Excitations within a partly filled d shell can absorb light far below this gap.", "The remaining notes are on the crystal's structure and ground state.", "r²SCAN+U can choose the wrong magnetic order, or give one to a crystal that really has none."], "caution": "The crystal's structure or ground state is in some doubt; see the notes after the results.", "values": {"band_gap_eV": 3.06, "gap_type": "direct", "least_direct_gap_eV": 3.06, "sizes_of_the_largest_moments_within_atomic_spheres_μB": {"Fe": 3.91, "O": 0.12}}, "measured": ["Measured on YFeO3 (Pnma): band gap 2.58 eV (indirect, n-type).", "Measured on YFeO3 (Pnma): band gap 2.6 eV (n-type electrode).", "Measured on YFeO3 (Pnma): band gap 2.58 eV.", "Measured on YFeO3 (Pnma): band gap 2.6 eV (n-type)."], "structure": {"cell": {"a": 6.075, "c": 11.754}, "sites": [["Y", "2a", 0, 0, 0], ["Y", "4b", "1/3", "2/3", 0.0425], ["Fe", "6c", 0.3341, 0, 0.2753], ["O", "2a", 0, 0, 0.2974], ["O", "4b", "1/3", "2/3", 0.2571], ["O", "6c", 0.3065, 0, 0.1114], ["O", "6c", 0.3597, 0, 0.4381]], "relaxed_in": "r²SCAN+U (U = 2.5 eV on Fe)", "starting_structure": "a calculated one from the Materials Project"}, "ground_state": {"method": "r²SCAN+U", "program": "dft", "energy_above_hull_meV_per_atom": 25, "band_gap_eV": 2.01, "magnetic_order": "antiferromagnetic", "kind_of_order_is_decided_in_this_method": false}, "notes_on_the_results": {"notes": ["The remaining notes are on the crystal's structure and ground state.", "The crystal lies 25 meV per atom above another structure of this formula, a measured one (COD 2101386) in space group Pnma.", "The magnetic order is undecided, since the lowest states are too close to rank with confidence.", "In rougher runs, whose k-points may differ, another magnetic order lies only 0.2 meV per Fe above the one that is given, and has a gap in r²SCAN+U that is about 0.4 eV narrower.", "A non-collinear magnetic order, of which none was calculated, is likely to be lower.", "In its magnetic order, a distortion shifts atoms by up to 0.03 Å, which is averaged out in the structure that is given."]}, "run_times": {"this_property": ["HSE06 single point with band energies (60 atoms, 8 k-points, bands at 6 k-points, spin-polarised): 3.8 min on 32 vCPUs (AMD EPYC)."]}}